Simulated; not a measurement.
{"series": "Selective deposition: each precursor, with no inhibitor, on two surfaces. The first is bare Cu(111), and the second is hydroxylated hexagonal La₂O₃(0001), with 10.0 OH per nm²", "what_changes": "the precursor", "about": "These values are gathered from the members' own records, and the series may have further members that aren't given here. A pair of members is compared in the methods that have both. The methods disagree on it if two put it in opposite orders, each by more than any stated margin, and it's otherwise too close to tell if one is within that margin. Signs are counted likewise. A percentage is null where the mean size is within the margin. Agreement between methods doesn't show that they're right.", "quantities": [{"quantity": "log₁₀ of the precursor's uptake on the first surface over that on the second, at 250 °C", "methods_and_checks": ["Plane-wave PAW DFT, on periodic slabs. Learned potentials quenched any glass and proposed the poses and paths, and r²SCAN+rVV10 refined the lowest, so it gives the structures, bond lengths and charges. The other functionals' energies are single points on those structures, with hybrids only where the slab has a gap. A lower pose or path may exist, and only a few sorts of first reaction were searched. Rates are by transition-state theory, with the precursor at 10 Pa, and some vibrations only estimated. They can't exceed the collisions, so methods that reach that limit agree whatever their barriers. The precursor's uptake is how often an empty site gains it for at least a second. Where the bound molecule stays that long, every collision is assumed to count, less any that a calculated saddle before that state turns back. Otherwise it's the collisions times the chance of its likeliest reaction that leaves its central atom there. It has a range where a product can fall back or carry that atom off, or where the whole molecule, if it ignored its neighbours, would fill most sites but leaves within a second, as the further step that uses that state up takes a second or no time. Where r²SCAN+rVV10 has a by-product leave within that second, its calculated exit is the further step, and gives no range. A method that gives a member such a range has no value for it, so the tallies leave it out, and can overstate the agreement. An H that splits off on a metal is assumed not to return. rev-vdW-DF2 and optB88-vdW are close kin, so their agreement shows little. A star marks what is bound to the surface, and ·H a molecule or ligand that has taken up a hydrogen. This method's transition states missed our check against measurements: r²SCAN+rVV10 put 18 of 19, mostly of small molecules on silicon and metals, lower against the gas than experiments do, and was off by 0.38 eV on average (76% of their mean size, or 3.7 decades in a rate at 250 °C), and rev-vdW-DF2 by 0.30 eV (59%). A second check judged r²SCAN+rVV10's mean errors by pass marks that we fixed beforehand. Its measurements are mostly of small molecules, and its desorptions mostly of weakly bound ones, near 200 K. The 55 free-energy barriers to desorption from metals were 22% off, mostly too high, which passes, but is no better than guessing one value for all (rev-vdW-DF2 was 30% off, mostly too low, and misses). Without Au and Ag r²SCAN+rVV10's error is 32%, which would miss. The 31 on bare oxides and graphite were 18% off, which passes (rev-vdW-DF2 was 29% off, and misses). The 20 prefactors of desorption were 1.5 decades off, mostly too high, which only just passes, but is no better than guessing one value for all. The 16 free-energy barriers to a first reaction on metals were 26% off, mostly too low, which misses (rev-vdW-DF2 was 26% off, mostly too low, and misses). The 14 free-energy barriers to a layer's decomposition on metals were 51% off, mostly too high, which misses, and is no better than guessing one value for all (rev-vdW-DF2 was 50% off, and misses). The worst was four times too high, in a perfect layer that left its fragments no free site, and 3 more layers gave no value. The 10 chances that a precursor reacts at a collision were 4.2 decades off, too high in 8, which misses, and is no better than guessing one value for all (rev-vdW-DF2 was 4.0 decades off, too high in 8, and misses). About half of those references are our estimates from the dose that saturates a face, whereas the calculation is for its best site. The 12 chances that H₂ or CH₄ reacts at a collision with a metal were 1.6 decades off, too high in 12, which passes (rev-vdW-DF2 was 1.0 decades off, too high in 10, and passes). The 43 full layers' densities were 27% off, which misses. On metals the outcome was right for 42 of 43 molecules that react on heating, and 18 of 27 that leave whole, which misses. Another 5 of its slowest cases hadn't ended. No rate was checked for a precursor of Mo, Ru or Hf, on a native oxide, or for any precursor on a layer. Such calculations failed our test of whether they predict a measured selectivity. A kinetic rule, which we fixed beforehand, turned their energies into a call of growth on one surface, on the other, or with no selectivity. It was right for 22 of 50 published cases (44%), where always saying “no selectivity” is right for 25. Of the 25 selective cases it got 6 and had 3 backwards, and it called 9 of the other 25 selective. Where all the functionals agreed it was right for 19 of 38. On 24 further cases it got 11, as does that same guess. This tests the slabs, the energies and that rule together, and says nothing of any one energy's accuracy. The simpler comparisons of rates that are given here weren't tested themselves, and neither they nor the methods' agreement should be read as a forecast of whether or where a film grows. Each surface is one small, ideal patch, which is taken to stay as it is. A rate is that of the most reactive site that was found, however scarce, so a face with few such sites can seem as reactive as one with many. Steps, grain boundaries, dirt, later reactions, the precursor's decomposition in the gas and the growth of nuclei are left out, so a ratio of first steps' rates isn't a film's selectivity."], "members": [{"member": "HfCl₄ [hafnium tetrachloride]", "note": "By r²SCAN+rVV10, on Cu(111) the precursor is taken up by reacting (HfCl₄ → HfCl₃* + Cl*), at about 10^-1 s⁻¹, or at about 10^4 s⁻¹ if that product, which can fall back, is used up at once. On La₂O₃ the precursor binds by 3.9 eV and stays, and is assumed to be taken up at every collision, which is an upper limit, as any barrier on its way in is left out. On La₂O₃ the face has to rearrange to reach its bound state. Its calculated uptake is left undecided between the two by all 3 methods. Its binding on La₂O₃ has these doubts. The face has rearranged under the bound molecule, in that 1 of its La–O and 1 of its O–H bonds parted. The binding includes that, and no barrier to it was searched for."}, {"member": "HfCp(NMe₂)₃ [(cyclopentadienyl)tris(dimethylamido)hafnium]", "note": "By r²SCAN+rVV10, on Cu(111) the precursor is taken up by reacting (HfCp(NMe₂)₃ → C₁₁H₂₂HfN₃* + H*, by C–H scission), at about 10^4 s⁻¹. On Cu(111) that holds only if the H that it loses doesn't return, which is unlikely unless it reacts further, as the step is uphill in free energy even with that H gone as H₂. On La₂O₃ the precursor is taken up by reacting (O–H* + HfCp(NMe₂)₃ → O–Hf(C₅H₅)(NMe₂)₂* + HNMe₂), at about 10^4 s⁻¹. Its calculated uptake is within tenfold on the two by all 3 methods. It's over 1 s⁻¹ on both by all 3 methods. Its binding on Cu(111) has these doubts. The bound molecule comes within 2.3 Å of its periodic image, so its energy includes that contact. Its binding on La₂O₃ has these doubts. The face has rearranged under the bound molecule, in that 1 of its La–O bonds parted. The binding includes that, and no barrier to it was searched for. Its reaction on La₂O₃ has these doubts. Its path starts from a form in which the molecule has made an adduct. The one way there that DFT traced has a saddle above the rest of its path, at about -1.00 eV in r²SCAN+rVV10. The bound molecule lies behind that too, so it counts in the rate from the gas, but not in the barrier from there. Another way might be lower.", "r²SCAN+rVV10": -0.1, "rev-vdW-DF2": -0.1, "optB88-vdW": -0.7}]}, {"quantity": "the precursor's binding energy on the first clean surface less that on the second, in eV, which is negative where the first binds it more strongly", "methods_and_checks": ["Plane-wave PAW DFT, on periodic slabs. Learned potentials quenched any glass and proposed the poses and paths, and r²SCAN+rVV10 refined the lowest, so it gives the structures, bond lengths and charges. The other functionals' energies are single points on those structures, with hybrids only where the slab has a gap. A lower pose or path may exist, and only a few sorts of first reaction were searched. This method's transition states missed our check against measurements: r²SCAN+rVV10 put 18 of 19, mostly of small molecules on silicon and metals, lower against the gas than experiments do, and was off by 0.38 eV on average (76% of their mean size, or 3.7 decades in a rate at 250 °C), and rev-vdW-DF2 by 0.30 eV (59%). A second check judged r²SCAN+rVV10's mean errors by pass marks that we fixed beforehand. Its measurements are mostly of small molecules, and its desorptions mostly of weakly bound ones, near 200 K. The 55 free-energy barriers to desorption from metals were 22% off, mostly too high, which passes, but is no better than guessing one value for all (rev-vdW-DF2 was 30% off, mostly too low, and misses). Without Au and Ag r²SCAN+rVV10's error is 32%, which would miss. The 31 on bare oxides and graphite were 18% off, which passes (rev-vdW-DF2 was 29% off, and misses). The 20 prefactors of desorption were 1.5 decades off, mostly too high, which only just passes, but is no better than guessing one value for all. The 16 free-energy barriers to a first reaction on metals were 26% off, mostly too low, which misses (rev-vdW-DF2 was 26% off, mostly too low, and misses). The 14 free-energy barriers to a layer's decomposition on metals were 51% off, mostly too high, which misses, and is no better than guessing one value for all (rev-vdW-DF2 was 50% off, and misses). The worst was four times too high, in a perfect layer that left its fragments no free site, and 3 more layers gave no value. The 10 chances that a precursor reacts at a collision were 4.2 decades off, too high in 8, which misses, and is no better than guessing one value for all (rev-vdW-DF2 was 4.0 decades off, too high in 8, and misses). About half of those references are our estimates from the dose that saturates a face, whereas the calculation is for its best site. The 12 chances that H₂ or CH₄ reacts at a collision with a metal were 1.6 decades off, too high in 12, which passes (rev-vdW-DF2 was 1.0 decades off, too high in 10, and passes). The 43 full layers' densities were 27% off, which misses. On metals the outcome was right for 42 of 43 molecules that react on heating, and 18 of 27 that leave whole, which misses. Another 5 of its slowest cases hadn't ended. No rate was checked for a precursor of Mo, Ru or Hf, on a native oxide, or for any precursor on a layer. These are calculated steps on ideal slabs, and no forecast of whether or where a film grows, even where the methods agree. A rule that we built on such steps called 22 of 50 published cases of selective deposition rightly (44%), where always saying “no selectivity” gets 25."], "members": [{"member": "HfCl₄ [hafnium tetrachloride]", "note": "Its binding on La₂O₃ has these doubts. The face has rearranged under the bound molecule, in that 1 of its La–O and 1 of its O–H bonds parted. The binding includes that, and no barrier to it was searched for.", "r²SCAN+rVV10": 2.69, "rev-vdW-DF2": 2.72, "optB88-vdW": 2.86}, {"member": "HfCp(NMe₂)₃ [(cyclopentadienyl)tris(dimethylamido)hafnium]", "note": "Its binding on Cu(111) has these doubts. The bound molecule comes within 2.3 Å of its periodic image, so its energy includes that contact. Its binding on La₂O₃ has these doubts. The face has rearranged under the bound molecule, in that 1 of its La–O bonds parted. The binding includes that, and no barrier to it was searched for.", "r²SCAN+rVV10": 0.02, "rev-vdW-DF2": 0.21, "optB88-vdW": 0.36}]}]}